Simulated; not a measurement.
{"formula": "Ca3RuN3", "space_group": "P6_3/m", "property": "band gap", "method": {"name": "HSE06, without phonons or spin–orbit coupling", "program": "dft", "known_error": "In our tests HSE06 left no gap in two magnets that are measured to have one of about 1 eV or more."}, "notes": ["The calculation keeps the crystal's symmetry, so it could miss a gap that needs orbitals or charges to order, or atoms to pair.", "Spin–orbit coupling, which is left out, can open a gap in a partly filled 4d or 5d shell.", "An atomic sphere holds only a third to three quarters of a 4d or 5d ion's spin.", "The remaining notes are on the crystal's structure and ground state.", "r²SCAN can give a metal moments that are too large, or that the real one lacks, and can choose the wrong order."], "caution": "The crystal's structure or ground state is in some doubt; see the notes after the results.", "structure": {"cell": {"a": 7.323, "c": 4.96}, "sites": [["Ca", "6h", 0.36, 0.097, 0.25], ["Ru", "2c", "1/3", "2/3", 0.25], ["N", "6h", 0.104, 0.7126, 0.25]], "relaxed_in": "r²SCAN", "starting_structure": "a calculated one, made by putting other elements into a structure from the Materials Project or the Crystallography Open Database and relaxing it with the learned potential PET-OMat"}, "values": {"band_gap_eV": 0.0, "sizes_of_the_largest_moments_within_atomic_spheres_μB": {"Ru": 0.48, "N": 0.14}}, "ground_state": {"method": "r²SCAN", "program": "dft", "energy_above_hull_meV_per_atom": 63, "band_gap_eV": 0.0, "magnetic_order": "antiferromagnetic"}, "notes_on_the_results": {"notes": ["The valence and conduction bands overlap, by at least 0.20 eV.", "The remaining notes are on the crystal's structure and ground state.", "The crystal lies 63 meV per atom above another structure of this formula, one from Alexandria in space group Cmcm.", "In its magnetic order, a distortion strains the crystal by up to 0.4% and shifts atoms by up to 0.07 Å, which is averaged out in the structure that is given.", "The ground state leaves out spin–orbit coupling, which is strong on Ru, and can change or remove the moments, and with them the order and any gap."]}, "run_times": {"this_property": ["HSE06 single point with band energies, with its SCF unconverged, 2 runs (28 atoms, 36 k-points, bands at 11 k-points, spin-polarised): 3.8 to 6.2 min each on 32 vCPUs (AMD EPYC).", "PBEsol+U single point, 4 runs (28 atoms, 6 k-points, spin-polarised): 9 to 26 s each on 4 vCPUs (AMD EPYC), summing to 69 s.", "PBEsol+U search for the lowest filling of the orbitals (28 atoms, 6 k-points, spin-polarised, light settings): 32 s on 4 vCPUs (AMD EPYC).", "HSE06 single point with band energies (28 atoms, 36 k-points, bands at 11 k-points, spin-polarised): 13 min on 32 vCPUs (AMD EPYC).", "Together these used 12 vCPU-hours."]}}